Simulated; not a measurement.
{"property": "formation energy and charge levels of a defect in a 2D semiconductor or insulator", "host": "monolayer GeS (puckered)", "formula": "GeS", "defect": "an adatom of Al", "symbol": "Al_ad", "series": ["Adatoms on monolayer GeS, with what is put in changing", "Monolayers with Al as an adatom, with the host changing"], "method": "Plane-wave PAW DFT in our DFT code, on a free-standing monolayer that repeats only in its plane, with no symmetry and no vibrations. r²SCAN+rVV10 made 102 rough relaxations in a cell of 48 sites at one k-point, from different sites, remade bonds, random moves and net spins, and from the lowest neutral shapes among 120 relaxations in the learned potential PET-MAD and in another. r²SCAN+rVV10 relaxed the lowest few at each charge in the main cell of 100 sites at Γ, and HSE06, which has no dispersion here, relaxed the lowest few of those, and each charge's shape at the next. r²SCAN+rVV10 also tried HSE06's lowest. rev-vdW-DF2 relaxed only r²SCAN+rVV10's lowest, or failing that HSE06's. Each of these three functionals has its own lattice, which is held. Forces were brought under 0.025 eV/Å. The charges from −2 to +2 were tried. The screened hybrid is a single point on HSE06's structure. It is r²SCAN with a share of exact exchange that follows the sheet's calculated screening, from 12% at short range to 100% at long range. Spin–orbit coupling is only in the values that name it, which are single points with any moment along the normal. Each listed charge's lowest state in the main cell was tested by our DFT code's search for lower electronic states. A charged cell is corrected to a lone defect by our own form of the dielectric-slab correction (after Komsa and others, Phys. Rev. X 4, 031044), with r²SCAN+rVV10's static polarisabilities and the far atoms' potentials.", "lab_check_and_known_error": "This kind missed its lab check for levels, sites and ionisation energies, and passed it for the type of doping. The levels were measured by tunnelling in Mo and W dichalcogenides on substrates, while these sheets are free, and are themselves uncertain by 0.1 to 0.35 eV. With spin–orbit shifts added, HSE06's one-electron levels missed 21 measured depths by 0.30 eV on average (14% of the gap, against a mark of 10%), mostly by being shallower, and ordered 87% of clearly different pairs rightly. Its charge transition levels missed 12 by 0.29 eV (15%), the screened hybrid's by 0.27 (14%), and both ordered only 55% rightly. HSE06 had the measured type of doping in 24 of 26 cases, and the site, shape or spin in 10 of 14, some of them measured on thicker crystals, and two hosts' ionisation energies missed by 3% on average. Before doubtful measurements were set aside those were 25 of 29, 10 of 15 and, for three hosts, 6%. No formation energy was checked against a measurement. In r²SCAN+rVV10, and mostly in Mo and W dichalcogenides, a cell about twice as large moved formation energies and levels by 0.02 eV on average (under 1% of the mean energy or gap), though a shallow carrier's can move by 0.2. In that functional VASP repeated 49 formation energies to 0.02 eV on average (0.7% of their mean size), and 99 levels to under 0.01 eV (0.3% of the gap). In 59 cases from across this kind, a search with three times the starts found an HSE06 state that was over 0.1 eV lower (4% of a typical gap) at 10 of 195 charges, by up to 0.85 eV, though at none in a Mo or W dichalcogenide.", "definitions": "A defect counts as named while its guests stay near their sites and no other atom leaves its own by most of a bond. Other defects of the same atoms, such as swaps, weren't searched in full. Charge transition levels are thermodynamic, between the lowest shapes and spins found at each charge, and include the weakly screened energy of charging a sheet in vacuum. Of the band gaps, only the screened hybrid's and G₀W₀'s have that energy too, so a level just beyond another method's edge (a negative depth) can be inside a free sheet's gap. The screened hybrid's depths can be a few tenths of an eV too large, as its gap is mostly wider than G₀W₀'s and lacks spin–orbit coupling. A substrate or a dielectric would narrow the gap, and make donors and acceptors shallower. A carrier spreads over the cell if its mean weight on the outer half of the atoms is over 60% of that on all. A charge that is only such a carrier isn't counted, and a method that doesn't hold a charge has no value for its levels. A defect that is positive at mid-gap acts as a donor, and one that is negative as an acceptor, while a neutral one may still be a deep trap. There two charges are given where a level lies within 0.1 eV, and a neutral defect's spread carrier counts as given up. The screening length is 2π times the in-plane polarisability. One-electron levels are Kohn–Sham eigenvalues above that method's valence band, aligned by the far atoms with no charge correction. They're among the ten bands on either side of the last filled one, less those that spread over the cell. Without spin or spin–orbit coupling each holds two electrons. HSE06's solid reservoirs have r²SCAN+rVV10's cells, which are scaled to its own minimum unless they hold layers, chains or molecules. In a limit that is rich in one of the host's elements, the monolayer sets the other's, and no further compound is considered. A method in which the monolayer is unstable against its elements has no such limits. Heights count from the bent sheet, and nearest atoms are in Å from the defect's middle, with z along the normal. Moments are Hirshfeld's. A small v is a vacancy.", "notes": ["In HSE06 and r²SCAN+rVV10 neutral Al_ad is metastable, since the same atoms are lower as another defect, which is described at the end. No barrier between them was calculated, and no other neutral value is of that form.", "Al_ad(0) is counted, in r²SCAN+rVV10 and the runs that start from it, with another shape. There: One Al lies 1.50 Å beyond the sheet's outer plane of atoms, with 1 S at 2.41 Å and 2 Ge at 2.66 and 2.76 Å.", "Al_ad(-1) ended with another shape in rev-vdW-DF2 than it started with.", "In r²SCAN+rVV10 the level to the charge -2 lies well inside the conduction band, and isn't listed.", "In the screened hybrid the charge +2 isn't listed as stable, since it's the lowest only at Fermi levels where the perfect sheet itself traps carriers, or within 0.05 eV of those."], "host_values": {"lattice_constants_Å": {"HSE06": [3.543, 4.653], "r²SCAN+rVV10": [3.533, 4.606], "rev-vdW-DF2": [3.67, 4.376]}, "bonds_in_HSE06_Å": {"Ge–S": [2.4, 2.41]}, "band_gap_eV": {"HSE06": 2.46, "screened hybrid": 3.46, "r²SCAN+rVV10": 1.98, "rev-vdW-DF2": 1.65, "r²SCAN+rVV10 with spin–orbit coupling": 1.96, "G₀W₀ from r²SCAN, on HSE06's structure": 3.44}, "valence_band_from_the_vacuum_eV": {"HSE06": -5.59, "screened hybrid": -6.14, "r²SCAN+rVV10": -5.34, "rev-vdW-DF2": -5.16, "r²SCAN+rVV10 with spin–orbit coupling": -5.34}, "static_screening_length_in_r²SCAN+rVV10_Å": 34.8, "carriers_trapped_by_the_perfect_sheet": {"about": "In the same cells and methods, the sheet with no defect was searched for a pair of holes or of electrons that traps itself, from joined atoms and broken bonds, and in HSE06 for a single carrier, from a few distortions. A positive depth means that they are lower trapped than in the band, and a negative one that the state is metastable. No barrier to trapping was calculated, and none of this was checked against a measurement.", "states": [{"carriers": "an electron", "structure_in_HSE06": "No bond is made or broken. The sheet bends by 0.1 Å across the cell. The largest moment is 0.28 μB, on Ge.", "transition": "(0/-1)", "below_the_conduction_band_eV": {"HSE06": -0.33, "screened hybrid": 0.19}}, {"carriers": "two electrons", "structure_in_HSE06": "One S lies 0.87 Å outwards and 0.64 Å sideways from a site of S, with 2 Ge at 2.31 Å. From it, that site's other neighbours are 1 Ge at 3.06 Å. Of the host's atoms, these have drawn apart: Ge–S from 2.41 to 3.12 Å and Ge–S from 2.41 to 3.13 Å. The sheet bends by 0.4 Å across the cell.", "transition": "(0/-2)", "below_the_conduction_band_eV": {"HSE06": -0.29, "screened hybrid": 0.2, "r²SCAN+rVV10": -0.5}}, {"carriers": "a hole", "structure_in_HSE06": "No bond is made or broken. The sheet bends by 0.2 Å across the cell. The largest moment is 0.40 μB, on Ge.", "transition": "(+1/0)", "above_the_valence_band_eV": {"HSE06": -0.45, "screened hybrid": 0.01}}, {"carriers": "two holes", "structure_in_HSE06": "One S lies 0.40 Å outwards and 1.13 Å sideways from a site of S, with 3 Ge at 2.27, 2.50 and 2.58 Å. From it, that site's other neighbours are 1 Ge at 4.03 Å. The sheet bends by 0.5 Å across the cell.", "transition": "(+2/0)", "above_the_valence_band_eV": {"HSE06": -0.61, "screened hybrid": -0.24, "r²SCAN+rVV10": -0.97}}]}, "formation_energy_eV_per_formula_unit": {"HSE06": -0.44, "r²SCAN+rVV10": -0.32, "rev-vdW-DF2": -0.46}}, "formation_energy_when_neutral_eV": {"caution": "Some of these results are doubtful; see the notes after them.", "from fcc Al": {"HSE06": 1.78, "r²SCAN+rVV10": 1.83, "rev-vdW-DF2": 1.52}, "notes_on_the_results": {"caution": ["At the charge 0, r²SCAN+rVV10 has another shape or spin than HSE06, and rev-vdW-DF2 starts from that. At the charge 0 the same atoms were 0.8 eV lower as another defect, in HSE06, which isn't counted."]}}, "energy_released_as_the_free_neutral_atom_joins_the_sheet_eV": {"HSE06": 1.65, "r²SCAN+rVV10": 1.91, "rev-vdW-DF2": 1.82}, "charge_with_the_Fermi_level_at_mid_gap": {"HSE06": "+1", "screened hybrid": "+1", "r²SCAN+rVV10": "+1", "rev-vdW-DF2": "+1"}, "charges_stable_within_the_gap": {"HSE06": [1, 0, -1], "screened hybrid": [1, 0, -1]}, "charge_transition_levels": [{"transition": "(+2/+1)", "from_the_vacuum_eV": {"HSE06": -6.09, "screened hybrid": -6.13, "r²SCAN+rVV10": -6.11, "rev-vdW-DF2": -6.02, "r²SCAN+rVV10 with spin–orbit coupling": -6.11}, "above_the_valence_band_eV": {"HSE06": -0.5, "screened hybrid": 0.02, "r²SCAN+rVV10": -0.77, "rev-vdW-DF2": -0.86, "r²SCAN+rVV10 with spin–orbit coupling": -0.78}, "below_the_conduction_band_eV": {"HSE06": 2.96, "screened hybrid": 3.44, "r²SCAN+rVV10": 2.75, "rev-vdW-DF2": 2.51, "r²SCAN+rVV10 with spin–orbit coupling": 2.73}, "notes_on_the_results": {"caution": ["In HSE06 and the screened hybrid the perfect sheet's own level for trapped holes is deeper than this one or within 0.2 eV of it, so in this step the defect holds them little better, if at all."]}}, {"transition": "(+1/0)", "caution": "Some of these results are doubtful; see the notes after them.", "from_the_vacuum_eV": {"HSE06": -4.04, "screened hybrid": -4.14, "r²SCAN+rVV10": -4.12, "rev-vdW-DF2": -4.06, "r²SCAN+rVV10 with spin–orbit coupling": -4.12}, "above_the_valence_band_eV": {"HSE06": 1.55, "screened hybrid": 2.01, "r²SCAN+rVV10": 1.21, "rev-vdW-DF2": 1.09, "r²SCAN+rVV10 with spin–orbit coupling": 1.21}, "below_the_conduction_band_eV": {"HSE06": 0.91, "screened hybrid": 1.45, "r²SCAN+rVV10": 0.77, "rev-vdW-DF2": 0.56, "r²SCAN+rVV10 with spin–orbit coupling": 0.75}, "notes_on_the_results": {"caution": ["At the charge 0, r²SCAN+rVV10 has another shape or spin than HSE06, and rev-vdW-DF2 starts from that. At the charge 0 the same atoms were 0.8 eV lower as another defect, in HSE06, which isn't counted."]}}, {"transition": "(0/-1)", "caution": "Some of these results are doubtful; see the notes after them.", "from_the_vacuum_eV": {"HSE06": -3.96, "screened hybrid": -3.98, "r²SCAN+rVV10": -3.89, "rev-vdW-DF2": -3.72, "r²SCAN+rVV10 with spin–orbit coupling": -3.89}, "above_the_valence_band_eV": {"HSE06": 1.64, "screened hybrid": 2.16, "r²SCAN+rVV10": 1.45, "rev-vdW-DF2": 1.43, "r²SCAN+rVV10 with spin–orbit coupling": 1.45}, "below_the_conduction_band_eV": {"HSE06": 0.82, "screened hybrid": 1.3, "r²SCAN+rVV10": 0.53, "rev-vdW-DF2": 0.22, "r²SCAN+rVV10 with spin–orbit coupling": 0.51}, "notes_on_the_results": {"caution": ["At the charge 0, r²SCAN+rVV10 has another shape or spin than HSE06, and rev-vdW-DF2 starts from that. At the charge 0 the same atoms were 0.8 eV lower as another defect, in HSE06, which isn't counted."]}}], "agreement_of_the_methods": "HSE06, r²SCAN+rVV10 and rev-vdW-DF2 agree on the sign of the formation energy from the elements, and span 0.31 eV, or 17% of the largest. HSE06, screened hybrid, r²SCAN+rVV10 and rev-vdW-DF2 agree on its charge at mid-gap. From the vacuum, the 4 functionals' (+2/+1) levels span 0.11 eV, or 4% of HSE06's gap. From the vacuum, the 4 functionals' (+1/0) levels span 0.10 eV, or 4% of HSE06's gap. From the vacuum, the 4 functionals' (0/-1) levels span 0.26 eV, or 11% of HSE06's gap.", "states": [{"charge": 2, "method": "HSE06", "net_spin_μB": 1, "structure": "One Al lies 0.96 Å beyond the sheet's outer plane of atoms, in a hollow, with 2 S at 2.34 Å and 1 Ge at 2.53 Å. The sheet bends by 0.2 Å across the cell.", "largest_moments_μB": ["Al 0.64", "Ge 0.06"], "Bader_charges_e": ["Al +1.53"], "one_electron_levels_in_the_gap_eV": {"HSE06": ["2.05: up, empty, 60% on Ge, 33% on S, 7% on Al", "2.17: up, empty, 61% on Ge, 35% on S", "2.41: up, empty, 60% on Ge, 36% on S", "1.37: down, empty, 46% on Al, 30% on Ge, 25% on S", "2.08: down, empty, 61% on Ge, 34% on S, 5% on Al", "2.19: down, empty, 61% on Ge, 35% on S", "2.42: down, empty, 61% on Ge, 36% on S"], "r²SCAN+rVV10 with spin–orbit coupling": ["0.96: empty", "1.56: empty", "1.60: empty", "1.70 (×2): empty", "1.90 (×2): empty"]}, "charge_correction_eV": 2.67, "nearest_atoms": ["Al 0.00 0.00 2.07", "S 1.67 1.07 0.84", "S -1.67 1.07 0.84", "Ge 0.00 -2.19 0.80", "Ge 0.00 2.97 1.00", "S 0.00 -1.36 -1.36"], "next_states_found": [{"higher_by_eV": {"HSE06": 0.12}, "net_spin_μB": 1, "structure": "One Al lies 1.14 Å beyond the sheet's outer plane of atoms, with 1 S at 2.29 Å and 2 Ge at 2.59 Å. The sheet bends by 0.3 Å across the cell."}]}, {"charge": 1, "method": "HSE06", "net_spin_μB": 0, "structure": "One Al lies 1.61 Å beyond the sheet's outer plane of atoms, with 1 S at 2.47 Å and 2 Ge at 2.84 Å. The sheet bends by 0.2 Å across the cell.", "Bader_charges_e": ["Al +0.82"], "one_electron_levels_in_the_gap_eV": {"HSE06": ["2.23: empty, 57% on Ge, 35% on S, 7% on Al"], "r²SCAN+rVV10 with spin–orbit coupling": ["1.74 (×2): empty"]}, "charge_correction_eV": 0.67, "nearest_atoms": ["Al 0.00 0.00 2.69", "S 0.00 1.53 0.74", "Ge 1.67 -1.47 0.92", "Ge -1.67 -1.47 0.92", "S 0.00 -3.13 0.71"], "next_states_found": [{"higher_by_eV": {"HSE06": 0.02}, "net_spin_μB": 0, "structure": "One Al lies 1.51 Å beyond the sheet's outer plane of atoms, in a hollow, with 2 S at 2.63 Å and 1 Ge at 2.71 Å. The sheet bends by 0.2 Å across the cell."}]}, {"charge": 0, "method": "HSE06", "net_spin_μB": 1, "structure": "One Al lies 1.38 Å beyond the sheet's outer plane of atoms, with 2 S at 2.43 and 2.46 Å and 1 Ge at 2.67 Å. Of the host's atoms, these have drawn apart: Ge–S from 2.41 to 3.28 Å and Ge–S from 2.41 to 3.44 Å. The sheet bends by 0.2 Å across the cell.", "largest_moments_μB": ["Ge 0.35", "Ge 0.25", "S 0.06"], "Bader_charges_e": ["Al +0.98"], "one_electron_levels_in_the_gap_eV": {"HSE06": ["0.29: up, filled, 45% on Al, 30% on Ge, 26% on S", "0.62: up, filled, 62% on Ge, 27% on S, 11% on Al", "0.36: down, filled, 54% on Al, 24% on Ge, 23% on S", "1.66: down, empty, 70% on Ge, 27% on S"], "r²SCAN+rVV10 with spin–orbit coupling": ["0.07: filled", "1.20: filled", "1.71: empty"]}, "nearest_atoms": ["Al 0.00 0.00 2.67", "S 1.54 0.75 0.95", "S -1.89 0.49 1.16", "Ge -0.16 -2.12 1.06", "Ge -1.20 2.72 1.58"], "next_states_found": [{"higher_by_eV": {"HSE06": 0.04}, "net_spin_μB": 1, "structure": "One Al lies 1.54 Å beyond the sheet's outer plane of atoms, with 1 S at 2.45 Å and 2 Ge at 2.70 and 2.81 Å."}, {"higher_by_eV": {"HSE06": 0.08}, "net_spin_μB": 1, "structure": "One Al lies 1.56 Å beyond the sheet's outer plane of atoms, with 1 S at 2.45 Å and 2 Ge at 2.76 Å."}]}, {"charge": -1, "method": "HSE06", "net_spin_μB": 0, "structure": "One Ge lies 0.36 Å outwards and 1.29 Å sideways from a site of Ge, with 2 S at 2.38 and 2.46 Å and 1 Ge at 2.65 Å. From it, that site's other neighbours are 1 S at 3.77 Å. One Al lies 1.44 Å beyond the sheet's outer plane of atoms, with 2 S at 2.42 Å and 1 Ge at 2.67 Å. Of the host's atoms, these have drawn together: Ge–Ge from 3.54 to 2.63 Å. Of the host's atoms, these have drawn apart: Ge–S from 2.41 to 3.09 Å and Ge–S from 2.41 to 3.48 Å. The sheet bends by 0.4 Å across the cell.", "Bader_charges_e": ["Ge +0.63", "Al +0.97"], "one_electron_levels_in_the_gap_eV": {"HSE06": ["0.47: filled, 48% on Al, 29% on Ge, 23% on S", "0.55: filled, 63% on Ge, 27% on S, 10% on Al"], "r²SCAN+rVV10 with spin–orbit coupling": ["0.46 (×2): filled", "0.59 (×2): filled"]}, "charge_correction_eV": 0.69, "nearest_atoms": ["Ge -0.98 0.97 1.85", "Al 0.66 -1.90 2.83", "S -0.02 1.55 -0.34", "S -1.26 -1.37 1.47", "S 2.12 -1.04 1.11", "Ge -3.52 1.26 1.19", "Ge 0.45 -3.94 1.14", "Ge 1.90 2.99 -0.78", "S -1.59 4.17 1.10", "S 1.99 4.01 1.37", "Ge 3.84 0.47 1.73", "Ge -1.37 -1.50 -0.92"], "next_states_found": [{"higher_by_eV": {"HSE06": 0.02}, "net_spin_μB": 0, "structure": "One Ge lies 0.33 Å outwards and 1.24 Å sideways from a site of Ge, with 2 S at 2.40 and 2.46 Å and 1 Ge at 2.67 Å. From it, that site's other neighbours are 1 S at 3.77 Å. One Al lies 1.42 Å beyond the sheet's outer plane of atoms, with 2 S at 2.39 and 2.43 Å and 1 Ge at 2.72 Å. Of the host's atoms, these have drawn apart: Ge–S from 2.41 to 3.53 Å. The sheet bends by 0.4 Å across the cell."}]}], "lowest_neutral_shapes_of_the_search": [{"method": "r²SCAN+rVV10, roughly, in the small cell", "above_the_lowest_eV": 0.0, "net_spin_μB": 1, "structure": "One Al lies 1.50 Å beyond the sheet's outer plane of atoms, with 1 S at 2.42 Å and 2 Ge at 2.66 and 2.76 Å."}, {"method": "r²SCAN+rVV10, roughly, in the small cell", "above_the_lowest_eV": 0.02, "net_spin_μB": 1, "structure": "One Al lies 1.30 Å beyond the sheet's outer plane of atoms, with 2 S at 2.41 and 2.50 Å and 1 Ge at 2.71 Å. Of the host's atoms, these have drawn apart: Ge–S from 2.41 to 3.24 Å. The sheet bends by 0.2 Å across the cell."}, {"method": "r²SCAN+rVV10, roughly, in the small cell", "above_the_lowest_eV": 0.03, "net_spin_μB": 1, "structure": "One Al lies 1.29 Å beyond the sheet's outer plane of atoms, with 2 S at 2.39 and 2.42 Å and 1 Ge at 2.65 Å. Of the host's atoms, these have drawn apart: Ge–S from 2.41 to 3.15 Å and Ge–S from 2.41 to 3.37 Å. The sheet bends by 0.2 Å across the cell."}, {"method": "r²SCAN+rVV10, roughly, in the small cell", "above_the_lowest_eV": 0.19, "net_spin_μB": 1, "structure": "One Al lies 1.58 Å beyond the sheet's outer plane of atoms, bridging two atoms, with 1 S at 2.42 Å and 2 Ge at 2.69 and 2.87 Å. Of the host's atoms, these have drawn apart: Ge–S from 2.41 to 2.90 Å."}], "the_same_neutral_atoms_as_another_defect": {"lower_by_eV": {"HSE06": 0.75, "r²SCAN+rVV10": 0.65}, "method": "HSE06", "net_spin_μB": 1, "structure": "One Ge lies 0.23 Å outwards and 0.97 Å sideways from a site of Ge, with 2 S at 2.39 Å and 1 Ge at 2.79 Å. One S lies 1.55 Å outwards and 0.50 Å sideways from a site of S, with 1 Al at 2.19 Å and 1 Ge at 2.32 Å. From it, that site's other neighbours are 1 Ge at 4.32 Å. One Al lies 0.15 Å outwards and 1.04 Å sideways from a site of S, with 2 S at 2.19 and 2.34 Å and 2 Ge at 2.57 and 2.66 Å. Those two sites are 2.42 Å apart. Of the host's atoms, these have drawn apart: Ge–S from 2.41 to 3.58 Å. The sheet bends by 0.6 Å across the cell."}, "run_times": ["r²SCAN+rVV10 single point in our DFT code (48 atoms): 17 s on 4 vCPUs (AMD EPYC).", "r²SCAN+rVV10 rough relaxations of the search, up to eight in turn, in our DFT code, 16 runs (49 atoms): 51 to 6,156 s each on 4 vCPUs (AMD EPYC 9755).", "relaxations with a learned potential, and not DFT (49 atoms): 3 s on one shared H100.", "relaxations with the learned potential PET-MAD, and not DFT (49 atoms): 80 s on 16 vCPUs (AMD EPYC).", "r²SCAN+rVV10 single point in our DFT code, 6 runs (100 to 101 atoms): 32 to 116 s each on 16 vCPUs (AMD EPYC, AMD EPYC 9755, Intel Xeon, Intel Xeon 6975P-C).", "r²SCAN+rVV10 relaxation in our DFT code, 16 runs (101 atoms): 102 to 428 s each on 16 vCPUs (AMD EPYC 9755, Intel Xeon 6975P-C).", "HSE06 single point in our DFT code (100 atoms): 12 s on one H200.", "HSE06 relaxation in our DFT code, 17 runs (101 atoms): 11 to 37 s each on one H100.", "r²SCAN+rVV10 search for a lower electronic state in our DFT code, 8 runs (101 atoms): 177 to 363 s each on 16 vCPUs (AMD EPYC 9755, Intel Xeon 6975P-C, Intel Xeon Platinum 8488C).", "HSE06 search for a lower electronic state in our DFT code, 8 runs (101 atoms): 25 to 37 s each on one H100.", "screened hybrid single point in our DFT code (100 atoms): 23 s on one H200.", "screened hybrid single point with a search for a lower electronic state in our DFT code, 4 runs (101 atoms): 31 to 80 s each on one H100.", "rev-vdW-DF2 single point in our DFT code (100 atoms): 49 s on 16 vCPUs (Intel Xeon).", "rev-vdW-DF2 relaxation with a search for a lower electronic state in our DFT code, 4 runs (101 atoms): 112 to 270 s each on 16 vCPUs (AMD EPYC 9755, Intel Xeon 6975P-C).", "r²SCAN+rVV10 spin–orbit single point in our DFT code (100 atoms): 9 s on one H200.", "r²SCAN+rVV10 spin–orbit single point with a search for a lower electronic state in our DFT code, 4 runs (101 atoms): 14 to 26 s each on one H100."]}